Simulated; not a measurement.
{"formula": "C16H12FIO2S", "space_group": "P-1", "property": "Bader charges", "method": {"name": "r²SCAN+rVV10, with Bader's analysis of the density", "program": "our DFT code", "known_error": "In our tests on over 100 crystals, our DFT code's and VASP's mean charges of an element differed by 0.01 e in the median, and by about 0.3 e at most, in perchlorates, where our DFT code's match a calculation with all the electrons."}, "notes": ["Sites are numbered by element in the order of the structure's list, and are given only where an element's atoms differ by 0.05 e or more.", "A Bader charge is not an oxidation state: in a salt it's usually smaller, and in an alloy it also counts how the atoms share the space.", "Our own script averages the atoms' charges, and gives any maximum of the density on a bond between two like atoms of a non-metal or metalloid to those atoms.", "The values leave out spin–orbit coupling.", "The remaining notes are on the crystal's structure and ground state.", "In a crystal of molecules, the gap in r²SCAN+rVV10 was typically 35 to 45% narrower than by G₀W₀ in our tests."], "values": {"mean_charges_e": {"C": 0.05, "H": 0.08, "O": -1.24, "S": 1.41, "I": 0.09, "F": -0.7}, "charges_of_unlike_sites_e": {"C1": 0.0, "C2": -0.18, "C3": 0.48, "C4": -0.21, "C5": -0.01, "C6": -0.02, "C7": 0.0, "C8": 0.02, "C9": 0.01, "C10": 0.42, "C11": 0.02, "C12": 0.45, "C13": -0.27, "C14": 0.05, "C15": 0.0, "C16": -0.03, "H1": 0.07, "H2": 0.05, "H3": 0.15, "H4": 0.06, "H5": 0.07, "H6": 0.13, "H7": 0.11, "H8": 0.08, "H9": 0.08, "H10": 0.07, "H11": 0.02, "H12": 0.05, "O1": -1.34, "O2": -1.15}, "mean_basin_volumes_Å3": {"C": 10.5, "H": 6.5, "O": 15.7, "S": 16.0, "I": 48.4, "F": 15.7}}, "structure": {"cell": {"a": 8.855, "b": 9.167, "c": 10.116, "alpha": 70.74, "beta": 79.7, "gamma": 70.01}, "sites": [["C", "2i", 0.0319, 0.0504, 0.1813], ["C", "2i", 0.0882, 0.1836, 0.3506], ["C", "2i", 0.1017, 0.0588, 0.2994], ["C", "2i", 0.1105, 0.4813, 0.2034], ["C", "2i", 0.1483, 0.5742, 0.269], ["C", "2i", 0.1781, 0.4714, 0.0701], ["C", "2i", 0.1878, 0.1185, 0.4673], ["C", "2i", 0.2225, 0.1807, 0.5633], ["C", "2i", 0.258, 0.658, 0.2005], ["C", "2i", 0.2569, 0.954, 0.4763], ["C", "2i", 0.2854, 0.5574, 0.0001], ["C", "2i", 0.3222, 0.6489, 0.0674], ["C", "2i", 0.327, 0.0703, 0.6632], ["C", "2i", 0.3642, 0.8429, 0.5739], ["C", "2i", 0.3978, 0.9067, 0.669], ["C", "2i", 0.4402, 0.6698, 0.575], ["H", "2i", 0.0205, 0.0492, 0.7848], ["H", "2i", 0.0613, 0.836, 0.8597], ["H", "2i", 0.095, 0.5799, 0.373], ["H", "2i", 0.1248, 0.0297, 0.0963], ["H", "2i", 0.1473, 0.398, 0.0204], ["H", "2i", 0.1711, 0.3071, 0.5604], ["H", "2i", 0.2928, 0.7292, 0.2494], ["H", "2i", 0.3383, 0.5546, 0.8955], ["H", "2i", 0.3506, 0.6148, 0.5696], ["H", "2i", 0.4808, 0.827, 0.7482], ["H", "2i", 0.5052, 0.5996, 0.6689], ["H", "2i", 0.4728, 0.3395, 0.5158], ["O", "2i", 0.1118, 0.5584, 0.5874], ["O", "2i", 0.2046, 0.9184, 0.3742], ["S", "2i", 0.0395, 0.6182, 0.7123], ["I", "2i", 0.3814, 0.1503, 0.817], ["F", "2i", 0.4254, 0.7341, -0.0001]], "relaxed_in": "r²SCAN+rVV10", "starting_structure": "a measured one from the Crystallography Open Database"}, "ground_state": {"method": "r²SCAN+rVV10", "program": "our DFT code", "energy_above_hull_meV_per_atom": 249, "magnetic_order": "none"}, "run_times": {"this_property": ["Our DFT code, r²SCAN+rVV10 single point with Bader charges (66 atoms, 60 k-points): 62 s on 16 vCPUs (Intel Xeon)."]}}